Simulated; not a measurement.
{"property": "migration barrier of a dopant or an impurity", "host": "Ga2O3", "host_structure": "β-phase", "guest": "Cl", "defect": "interstitial Cl", "charge": 1, "unpaired_electrons": 0, "choice_of_charge": "A rough first look in r²SCAN tried the charges +1 and −1. This one was taken as the lowest of those over part of the gap. It needn't be the stable one at a given Fermi level.", "definition": "The highest point of the lowest path that was found on which the guest can travel without end in at least one direction, counted from the defect's lowest form (a form is a relaxed local minimum), at a fixed charge and spin. As for diffusion in equilibrium, the path needn't pass through that form, though a guest that starts there has to get out of it first. The guest may take a host atom's site while that atom stays beside it (within 3.3 Å for the lowest form, unless the path has a lower one, and about 4.5 Å on the way, or 0.3 Å more in the larger cell). It leaves out the energy to form the defect, and any trapping at others.", "method": "Plane-wave PAW DFT in our DFT code, on the host's r²SCAN lattice, with the supercell fixed and all atoms free. Forms were relaxed from many starts and joined by climbing-image elastic bands, in r²SCAN at 420 eV, in 90 sites with one mean-value k-point. The search then went on from its low forms and hops in 240 sites with one mean-value k-point. In all it took 137 relaxations and 92 bands in r²SCAN. r²SCAN's barrier is from single points on the deciding structures, at 520 eV with 2×2×2 k-points. HSE06's adds to each of those the change from r²SCAN to HSE06 in the 90-site cell, where both relaxed the forms and the bands. HSE06 had no search of its own. The barrier has no spin polarisation. Single points at 420 eV, with the searches' k-points, then tested the lowest form and the highest saddle against r²SCAN's triplet and, if that lay under 2.5 eV above, against a start with opposite spins. Warnings about magnetism can come from those. A charged cell has a uniform background, and no correction, which would nearly cancel in a barrier. There is no zero-point, thermal, spin–orbit or added dispersion term.", "known_errors": "Against measured barriers of interstitials, r²SCAN missed 13 in covalent semiconductors, mostly silicon, by 0.11 eV on average (at worst 0.75 too low); 5 of H, Li and He in TiO₂, SnO₂ and In₂O₃ by 0.42 eV on average (at worst 1.15 too low); and 10 loosely measured ones, most in nitrides, by 0.43 eV on average (at worst 1.15 too low). HSE06 did about as well. None was of a halogen or in HfO₂, ZrO₂ or Al₂O₃, and a measured barrier can include trapping or be along a harder direction. The search can miss a lower form or path. A second one, with other random starts and twice the effort, moved 3 of 97 barriers by over 0.1 eV. VASP, on the same structures, came within 0.02 eV of 18 r²SCAN barriers of closed-shell defects in hosts with a gap, on average, and 0.11 at worst.", "migration_barrier_eV": {"r2SCAN": 0.29, "HSE06": 0.32}, "r2SCAN_barrier_is_for_travel": "along [0 1 0]", "directions": {"about": "These are r²SCAN's as relaxed, and those by extent count from form A. Directions and planes are in the conventional cell, and stand for their equivalents, which together may span more dimensions than one path does. All but the lowest had a lighter search, and so are upper bounds.", "r2SCAN_barriers_by_extent_of_travel_eV": {"along [0 1 0]": 0.29, "within the (2 0 -1) plane": 1.89, "in all three dimensions": 2.25}, "if_it_never_rests_on_a_host_site": {"r2SCAN_barrier_eV": 0.23, "from_a_form_whose_r2SCAN_energy_is_eV": 0.06, "which_is": "Cl between the sites. Nearest to the guest are 2 O at 1.86 to 1.88 Å."}}, "path": {"about": "Structures and energies here are r²SCAN's as relaxed, before the final single points, and energies count from form A. A letter stands for all of a form's copies by symmetry, and a hop may be taken either way. Up to five of the lowest forms are listed, with those on the path. Other atoms than those named may lie well off their sites.", "forms": {"A": {"r2SCAN_energy_eV": 0.0, "is": "Cl 0.3 Å from a site of O, with a displaced O atom 3.0 Å from it. Nearest to the guest are 3 Ga at 2.27 to 2.46 Å and 1 O at 2.82 Å."}, "B": {"r2SCAN_energy_eV": 0.06, "is": "Cl between the sites. Nearest to the guest are 2 O at 1.86 to 1.88 Å."}, "C": {"r2SCAN_energy_eV": 0.24, "is": "Cl 0.4 Å from a site of O, with a displaced O atom 2.7 Å from it. Nearest to the guest are 3 Ga at 2.26 to 2.49 Å and 2 O at 2.67 to 2.80 Å."}, "D": {"r2SCAN_energy_eV": 0.31, "is": "Cl 0.3 Å from a site of O, with a displaced O atom 2.6 Å from it. Nearest to the guest are 3 Ga at 2.28 to 2.44 Å, 1 O at 2.60 Å and 1 O at 2.84 Å."}, "E": {"r2SCAN_energy_eV": 0.58, "is": "Cl on a site of O, with a displaced O atom 2.9 Å from it. Nearest to the guest are 4 Ga at 2.36 to 2.49 Å and 7 O at 2.84 to 2.92 Å."}}, "hops": [{"hop": 1, "between": ["B", "B"], "largest_moves": "Cl by 1.5 Å", "r2SCAN_energies_along_it_eV": [0.06, 0.14, 0.29, 0.17, 0.12, 0.06], "is_the_highest": true}], "a_sequence_of_hops_that_repeats": [1], "at_the_highest_saddle": "Nearest to the guest are 1 O at 1.62 Å.", "r2SCAN_top_of_the_lowest_path_found_that_passes_through_A_as_relaxed_eV": 1.32}, "r2SCAN_as_relaxed_by_sites_in_the_supercell_eV": {"90": 0.37, "240": 0.29, "90, for the larger cell's form and saddle": 0.29}, "structures": {"about": "The cells are the host's r²SCAN ones. The atoms are those within 4.5 Å of the guest, in Å from it, as r²SCAN relaxed them. The saddle needn't lie beside the lowest form.", "space_group": "C2/m (12)", "conventional_cell_ang": [[12.255, 0.0, 0.0], [0.0, 3.039, 0.0], [-1.386, 0.0, 5.64]], "supercell_ang": [[13.641, 0.0, -5.64], [-2.772, 9.117, 11.281], [-2.772, -9.117, 11.281]], "lowest_form": ["Cl 0.00 0.00 0.00", "Ga -0.90 0.06 -2.08", "Ga -0.68 1.74 1.51", "Ga -0.79 -1.54 1.74", "O 1.20 -1.49 2.07", "O 1.25 1.60 2.05", "O 2.19 1.58 -1.07", "O -0.83 0.09 2.79", "O 2.32 -1.44 -1.14", "O 0.48 -2.94 -0.35", "O -1.76 -1.51 -1.92", "Ga 2.53 -1.49 0.69", "O -1.77 1.62 -1.91", "O 0.64 0.05 -3.02", "O -0.69 -3.00 0.50", "Ga 2.60 1.58 0.73", "O -2.51 1.59 1.00", "O -0.28 3.12 0.21", "O -2.59 -1.43 1.09", "Ga 2.56 0.08 -2.26", "Ga -0.67 -2.99 -1.81", "Ga -0.73 3.11 -1.57", "Ga -3.55 0.08 0.72", "Ga 1.13 0.07 3.47", "O 3.54 0.03 1.03", "O -3.96 0.06 -1.06", "O 0.60 3.08 -2.87", "O -0.80 3.15 2.80", "O 0.67 -2.96 -3.06", "O -0.84 -3.02 2.96"], "highest_saddle": ["Cl 0.00 0.00 0.00", "O 1.29 0.00 -0.97", "Ga 1.44 0.00 1.95", "O -1.93 -1.51 0.63", "O -1.93 1.51 0.63", "O -0.24 0.00 2.64", "Ga 1.21 -1.63 -2.05", "Ga 1.21 1.63 -2.05", "Ga -2.24 0.00 1.85", "Ga -2.17 -1.53 -1.21", "Ga -2.17 1.53 -1.21", "O -0.78 -1.50 -2.49", "O -0.78 1.51 -2.49", "O 2.22 -1.53 1.39", "O 2.22 1.53 1.39", "O 0.76 -3.00 -0.72", "O 0.76 3.00 -0.72", "Ga 1.15 -3.01 1.08", "Ga 1.15 3.01 1.08", "O -3.15 0.00 -1.52", "O 1.27 0.00 -3.38", "O 3.08 -1.57 -1.61", "O 3.08 1.57 -1.61", "O -0.18 -2.99 2.40", "O -0.18 2.99 2.40", "Ga -0.65 0.00 -3.94", "Ga -2.10 -3.05 1.75", "Ga -2.10 3.05 1.75", "Ga 3.96 0.00 -1.22", "O -2.28 -1.51 3.19", "O -2.28 1.52 3.19", "Ga -0.41 -1.51 3.93", "Ga -0.41 1.51 3.93", "O -4.09 0.00 1.46", "O 4.44 0.00 0.55"]}, "warnings_in_any_run_including_those_set_aside": {"cutoff_below_recommended": "The cutoff of 420 eV is below the recommended 500 eV.", "neb_end_point": "The last end point is at least 0.018 eV higher than another geometry on the same side of the energy maximum, so the barrier from this end point is underestimated.", "barrier_in_doubt": "The path is highest at an end point, so it has no barrier, to the accuracy of force_tolerance.", "lost_moment": "An atom or the cell lost its initial magnetic moment."}, "run_times": ["a first look at one charge, with several r²SCAN relaxations side by side, in our DFT code (91 atoms): 209 s on 16 vCPUs (AMD EPYC).", "a stretch of the search, which is many r²SCAN relaxations and elastic bands, in our DFT code, 5 runs (91 to 241 atoms): 495 to 6,686 s each on 16 vCPUs (AMD EPYC).", "r²SCAN single point, in our DFT code, 2 runs (91 atoms): 14 to 18 s each on 16 vCPUs (AMD EPYC).", "r²SCAN single point, at the higher cutoff and on the finer mesh, in our DFT code, 3 runs (241 atoms): 248 to 298 s each on 16 vCPUs (AMD EPYC).", "relaxations in r²SCAN and then in HSE06, in our DFT code, 2 runs (91 atoms): 82 to 101 s each on 16 vCPUs (AMD EPYC).", "elastic bands in r²SCAN and then in HSE06, with their ends' relaxations, in our DFT code (91 atoms): 418 s on 16 vCPUs (AMD EPYC).", "HSE06 single point, in our DFT code (91 atoms): 71 s on 16 vCPUs (AMD EPYC).", "r²SCAN single points that test a closed shell against spin-polarised states, in our DFT code, 3 runs (91 to 241 atoms): 48 to 372 s each on 16 vCPUs (AMD EPYC)."]}